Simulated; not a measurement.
{"formula": "Li6Br5Cl", "space_group": "C2/m", "property": "electric field gradients and quadrupole couplings", "method": {"name": "r²SCAN", "program": "dft", "known_error": "In our tests on 74 crystals, 83 quadrupole couplings of various elements lay typically 10% from the measured ones, and within 25% four times in five, though small ones can be far off."}, "notes": ["The gradients are for atoms at rest. Vzz is the tensor's principal value of largest size. A coupling is the size of eQVzz/h, for the isotope's tabulated quadrupole moment Q (Stone, IAEA, INDC(NDS)-0833, 2021). A site's number counts its element's sites in the structure's order.", "The remaining notes are on the crystal's structure and ground state.", "The gap of a halide in r²SCAN is typically 25 to 35% too narrow, by our tests."], "structure": {"cell": {"a": 6.643, "b": 11.509, "c": 6.639, "beta": 109.46}, "sites": [["Li", "4i", 0.2597, 0, 0.7446], ["Li", "8j", 0.2427, 0.3391, 0.7456], ["Br", "2a", 0, 0, 0], ["Br", "4g", 0, 0.3342, 0], ["Br", "4h", 0, 0.167, 0.5], ["Cl", "2d", 0, 0.5, 0.5]], "relaxed_in": "r²SCAN", "starting_structure": "a calculated one from the Alexandria database"}, "values": {"sites": {"Li1": {"Vzz_1e21_V_per_m2": 0.011, "asymmetry": 0.45, "isotope": "7Li", "quadrupole_coupling_size_MHz": 0.011, "highest_NQR_line_MHz": 0.005}, "Li2": {"Vzz_1e21_V_per_m2": 0.013, "asymmetry": 0.13, "isotope": "7Li", "quadrupole_coupling_size_MHz": 0.012, "highest_NQR_line_MHz": 0.006}, "Br1": {"Vzz_1e21_V_per_m2": 2.36, "asymmetry": 0.17, "isotope": "79Br", "quadrupole_coupling_size_MHz": 17.6, "highest_NQR_line_MHz": 8.86}, "Br2": {"Vzz_1e21_V_per_m2": 1.44, "asymmetry": 0.56, "isotope": "79Br", "quadrupole_coupling_size_MHz": 10.7, "highest_NQR_line_MHz": 5.63}, "Br3": {"Vzz_1e21_V_per_m2": -1.7, "asymmetry": 0.04, "isotope": "79Br", "quadrupole_coupling_size_MHz": 12.7, "highest_NQR_line_MHz": 6.33}, "Cl": {"Vzz_1e21_V_per_m2": 0.111, "asymmetry": 0.37, "Vzz_axis": "at 79° to its shortest bond (to Li)", "isotope": "35Cl", "quadrupole_coupling_size_MHz": 0.22, "highest_NQR_line_MHz": 0.112}}}, "ground_state": {"method": "r²SCAN", "program": "dft", "energy_above_hull_meV_per_atom": 11, "magnetic_order": "none"}, "notes_on_the_results": {"notes": ["By Löwdin's projections, Cl's p orbital along the axis of Vzz holds 1.92 electrons, and the two across it 1.92 each on average. These counts move charge from anions to cations, so they compare only between sites with like neighbours, and to about 0.03 electron. In our tests an imbalance of under 0.2 electron followed the gradient poorly."]}, "run_times": {"this_property": ["r²SCAN single point with electric field gradients (12 atoms, 192 k-points): 10 s on 4 vCPUs (Intel Xeon).", "r²SCAN single point (12 atoms, 192 k-points): 13 s on 4 vCPUs (Intel Xeon).", "Together these used 92 vCPU-seconds."]}}